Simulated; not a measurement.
{"formula": "Li3Ni2F7", "space_group": "Cmc2_1", "property": "altermagnetism and spin splitting", "method": {"name": "r²SCAN+U (U = 2.4 eV on Ni)", "program": "dft", "known_error": "Its classing of a given order agreed with a second analysis for all 137 antiferromagnets in our tests, and r²SCAN overstated the largest splitting by 40% in the one metal that we set against photoemission (Yang et al., arXiv:2405.12575)."}, "notes": ["These values belong to the calculated collinear order, which may well not be the real one, and another order would have others.", "The remaining notes are on the crystal's structure and ground state.", "In our tests on five chlorides and bromides, the gap in r²SCAN with a U was up to 1.5 eV too narrow. We have tested no fluoride, whose gap may be several eV too narrow.", "r²SCAN+U can choose the wrong magnetic order, or give one to a crystal that really has none."], "structure": {"cell": {"a": 17.853, "b": 5.11, "c": 5.198}, "sites": [["Li", "4a", 0, 0.2427, 0], ["Li", "8b", 0.2031, 0.2775, 0.0867], ["Ni", "8b", 0.1048, 0.2481, 0.5342], ["F", "4a", 0, 0.1143, 0.622], ["F", "8b", 0.075, 0.4139, 0.2023], ["F", "8b", 0.1373, 0.0832, 0.8609], ["F", "8b", 0.2081, 0.3764, 0.4556]], "relaxed_in": "r²SCAN+U (U = 2.4 eV on Ni)", "starting_structure": "a calculated one from the Alexandria database"}, "values": {"is_altermagnet": true, "largest_spin_moment_within_a_sphere_μB": 1.74, "wave_type": "d", "mean_splitting_in_the_top_1_eV_of_filled_states_eV": 0.011, "mean_splitting_in_the_bottom_1_eV_of_empty_states_eV": 0.009, "largest_splitting_in_those_filled_states_eV": 0.105, "is_clearly_below_other_sorts_of_order": false, "best_other_order_less_best_altermagnet_meV_per_magnetic_atom": 0.0}, "ground_state": {"method": "r²SCAN+U", "program": "dft", "energy_above_hull_meV_per_atom": 25, "magnetic_order": "antiferromagnetic"}, "notes_on_the_results": {"notes": ["In the calculated order, spins are opposed in all of the Ni–Ni pairs at 3.63 Å and in all at 3.66 Å. The real crystal's pattern can be another.", "It is an altermagnet, of d-wave type. No translation or inversion takes one spin's atoms to the other's, but a mirror does. So the two spins' bands are split, with a sign that changes across two surfaces through Γ. Of the orders that were searched, the best that isn't an altermagnet lies within 0.5 meV per Ni of it, which is too close to rank. That compares the best order of each sort on the structure and k-points of the search's rougher runs, and so leaves out what each gains by relaxing. The two oppose about the same shares of the near pairs of spins, so a list of orders by those shares may show them as one. An order that alternates from cell to cell is no altermagnet. For each of the 5 distinct ways to double the cell, the one that is most like this order was also run, with no atom moved from this order's own relaxed structure. The lowest of those, which alternates across the (100) planes, lies within 0.5 meV per Ni of it, which is too close to rank. The energy that is given for the best other order counts the lowest of the doubled cells too.", "The splittings leave out spin–orbit coupling, and are between each band and the same band of the other spin at its k-point. A mean splitting is over a mesh of 1,009 k-points that is skewed to keep off the planes where symmetry allows no splitting. The largest splitting found in the top 1 eV of the filled states is 0.11 eV, between −0.72 and −0.61 eV from the valence top, at the zone-boundary point k = (0.5, 0.5, 0). Bands are paired in order of energy, which understates a splitting where they cross. Here k is in the reciprocal axes of the conventional cell."]}, "run_times": {"this_property": ["r²SCAN+U single point with band energies, 2 runs (24 atoms, 200 k-points, bands at 252 k-points, spin-polarised): 1.9 to 3.4 min each on 16 vCPUs (Intel Xeon).", "r²SCAN+U single point, 6 runs (spin-polarised): from 14 s to 56 s (both of those: 48 atoms, 48 k-points) on 16 vCPUs, summing to 3.2 min.", "Together these used 2.2 vCPU-hours."]}}